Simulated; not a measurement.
{"formula": "Fe2CoPdPt4", "space_group": "P4mm", "property": "electric field gradients and quadrupole couplings", "method": {"name": "r²SCAN", "program": "our DFT code", "known_error": "These runs use our DFT code's usual PAW data, as the ground state did."}, "notes": ["The gradients are for atoms at rest. Vzz is the tensor's principal value of largest size. A coupling is the size of eQVzz/h, for the isotope's tabulated quadrupole moment Q (Stone, IAEA, INDC(NDS)-0833, 2021). A site's number counts its element's sites in the structure's order.", "Spin–orbit coupling is left out, which can move the gradients at and beside Pt. In our tests it moved some heavy elements' by next to nothing, and Bi's in Bi₂Se₃ by over half.", "The gradients are those of the magnetic state, whose order, uneven filling of the orbitals or slight distortion can give a site a gradient or an asymmetry that the structure's symmetry forbids. Where it makes a site's atoms differ, the largest is given. An NQR line leaves out the hyperfine field of that order, which would split it.", "The remaining notes are on the crystal's structure and ground state.", "r²SCAN puts the magnetic metals Cr, Fe and Co too low in energy beside many of their compounds, so one that has been made can seem unstable, most of all where that element is among its competing phases.", "r²SCAN can give a metal moments that are too large, or that the real one lacks, and can choose the wrong order."], "caution": "The crystal's structure or ground state is in some doubt; see the notes after the results.", "structure": {"cell": {"a": 2.724, "c": 15.159}, "sites": [["Fe", "1a", 0, 0, 0], ["Fe", "1a", 0, 0, 0.2468], ["Co", "1a", 0, 0, 0.4913], ["Pd", "1a", 0, 0, 0.7438], ["Pt", "1b", 0.5, 0.5, 0.1238], ["Pt", "1b", 0.5, 0.5, 0.3699], ["Pt", "1b", 0.5, 0.5, 0.6078], ["Pt", "1b", 0.5, 0.5, 0.8806]], "relaxed_in": "r²SCAN", "starting_structure": "a calculated one, made by putting other elements into a structure from the Materials Project or the Crystallography Open Database and relaxing it with the learned potential PET-OMat"}, "values": {"sites": {"Fe1": {"Vzz_1e21_V_per_m2": 1.94, "asymmetry": 0.0}, "Fe2": {"Vzz_1e21_V_per_m2": 2.68, "asymmetry": 0.0}, "Co": {"Vzz_1e21_V_per_m2": -6.34, "asymmetry": 0.0, "isotope": "59Co", "quadrupole_coupling_size_MHz": 64.4, "highest_NQR_line_MHz": 13.8}, "Pd": {"Vzz_1e21_V_per_m2": -0.55, "asymmetry": 0.0, "isotope": "105Pd", "quadrupole_coupling_size_MHz": 8.74, "highest_NQR_line_MHz": 2.62}, "Pt1": {"Vzz_1e21_V_per_m2": 7.76, "asymmetry": 0.0, "Vzz_axis": "along c"}, "Pt2": {"Vzz_1e21_V_per_m2": 9.3, "asymmetry": 0.0, "Vzz_axis": "along c"}, "Pt3": {"Vzz_1e21_V_per_m2": 3.03, "asymmetry": 0.0, "Vzz_axis": "along c"}, "Pt4": {"Vzz_1e21_V_per_m2": 5.32, "asymmetry": 0.0, "Vzz_axis": "along c"}}}, "ground_state": {"method": "r²SCAN", "program": "our DFT code", "energy_above_hull_meV_per_atom": 37, "magnetic_order": "ferromagnetic", "kind_of_order_is_decided_in_this_method": false}, "notes_on_the_results": {"notes": ["By Löwdin's projections in our DFT code, Pt1's d orbitals hold 9.06 electrons, and dxy + dx²−y² − (dxz + dyz)/2 − dz² is −0.06, with z along the axis of Vzz; Pt2's d orbitals hold 9.05 electrons, and dxy + dx²−y² − (dxz + dyz)/2 − dz² is −0.06, with z along the axis of Vzz; Pt4's d orbitals hold 9.03 electrons, and dxy + dx²−y² − (dxz + dyz)/2 − dz² is −0.05, with z along the axis of Vzz. These counts move charge from anions to cations, so they compare only between sites with like neighbours, and to about 0.03 electron. A positive imbalance makes Vzz more positive, but uneven p orbitals, which aren't counted, often outweigh it.", "The gradient at Pd, Pt1, Pt2, Pt3 and Pt4 is what is left of large parts that cancel. In our repeats of gradients over 0.3 × 10²¹ V/m² that passed our other checks, our DFT code's and VASP's sizes differed by over a quarter at 3 of 36 sites of Pd.", "At Fe1, Fe2, Co and Pd, a coarser mesh of k-points may change the gradient by up to a quarter, or by 0.04 × 10²¹ V/m² where it is small.", "We haven't compared a gradient at Pt1, Pt2, Pt3 and Pt4 with measurement, so the known error doesn't cover it.", "The remaining notes are on the crystal's structure and ground state.", "The magnetic order is undecided, since the lowest states are too close to rank with confidence."]}, "run_times": {"this_property": ["Our DFT code, r²SCAN single point with electric field gradients (8 atoms, 3,528 k-points, spin-polarised): 4.0 min on 16 vCPUs (Intel Xeon).", "Our DFT code, r²SCAN single point with electric field gradients on a coarser k-mesh as a check (8 atoms, 1,734 k-points, spin-polarised): 3.2 min on 4 vCPUs (Intel Xeon).", "Our DFT code, r²SCAN single point (8 atoms, 784 k-points, spin-polarised): 4.0 min on 4 vCPUs (AMD EPYC).", "Together these used 93 vCPU-minutes."]}}